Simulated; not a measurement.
{"formula": "YO", "space_group": "P-3m1", "property": "electric field gradients and quadrupole couplings", "method": {"name": "r²SCAN+rVV10", "program": "dft", "known_error": "In our tests on 74 crystals, 83 quadrupole couplings of various elements lay typically 10% from the measured ones, and within 25% four times in five, though small ones can be far off."}, "notes": ["The gradients are for atoms at rest. Vzz is the tensor's principal value of largest size. A coupling is the size of eQVzz/h, for the isotope's tabulated quadrupole moment Q (Stone, IAEA, INDC(NDS)-0833, 2021)."], "caution": "The crystal's structure or ground state is in some doubt; see the notes after the results.", "values": {"sites": {"Y": {"Vzz_1e21_V_per_m2": 3.44, "asymmetry": 0.0}, "O": {"Vzz_1e21_V_per_m2": -0.64, "asymmetry": 0.0, "Vzz_axis": "along c (towards a neighbouring Y)", "isotope": "17O", "quadrupole_coupling_size_MHz": 0.396, "highest_NQR_line_MHz": 0.119}}}, "structure": {"cell": {"a": 3.72, "c": 6.246}, "sites": [["Y", "2d", "1/3", "2/3", 0.2323], ["O", "2d", "1/3", "2/3", 0.859]], "relaxed_in": "r²SCAN+rVV10", "starting_structure": "a calculated one from the Alexandria database"}, "ground_state": {"method": "r²SCAN+rVV10", "program": "dft", "energy_above_hull_meV_per_atom": 78, "magnetic_order": "none"}, "notes_on_the_results": {"notes": ["By Löwdin's projections, O's p orbital along the axis of Vzz holds 1.67 electrons, and the two across it 1.66 each on average. These counts move charge from anions to cations, so they compare only between sites with like neighbours, and to about 0.03 electron. In our tests an imbalance of under 0.2 electron followed the gradient poorly.", "The remaining notes are on the crystal's structure and ground state.", "At its size, the gap in r²SCAN+rVV10 is typically 20 to 40% too narrow, by our tests, and can be under half the real one."]}, "run_times": {"this_property": ["r²SCAN+rVV10 single point with electric field gradients (4 atoms, 600 k-points): 7 s on 4 vCPUs (AMD EPYC).", "r²SCAN+rVV10 single point (4 atoms, 600 k-points): 7 s on 4 vCPUs (AMD EPYC).", "Together these used 56 vCPU-seconds."]}}